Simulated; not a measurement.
{"step": "SiHCl3* → SiCl3* + H*", "covered_by": "iPr-amd*, 2 in the cell, or 1.3 a nm²", "abbreviations": {"iPr-amd": "N,N'-diisopropylacetamidinate, C8H17N2"}, "face": "NiSi(111)", "about": "Part of a network of reactions for the thermal atomic layer deposition of NiSi on itself. The slab was cut from the crystal at rev-vdW-DF2's lattice (a = 5.156, b = 3.364, c = 5.600 Å), and is 8.2 Å thick, with its lowest 57% of atoms held and Ni and Si outermost. In rev-vdW-DF2 it had the lowest surface energy, by only 1 to 3%, of 39 endings of 9 low-index faces that aren't polar, each in its smallest cell, at chemical potentials midway between those of the film's equilibria with its two neighbouring solids. In rev-vdW-DF2's tests of this slab with Cl, CO and an adatom, a finer k-mesh than the energies' moved an energy of adsorption by up to 0.01 eV (0.8%), a wider cell (where the site was the same) by 0.009 eV (0.7%), and more held layers by 0.03 eV (2.3%), where the percentages are of those energies' mean size.", "method": "Plane-wave PAW DFT in our DFT code. rev-vdW-DF2 made the structures and vibrations, from starts that learned potentials proposed, and r²SCAN+rVV10, optB88-vdW and RPBE are single points on those structures. optB88-vdW is close kin to rev-vdW-DF2, so their agreement shows little. RPBE has no dispersion, so it binds large fragments too weakly, to the slab and to each other. A star marks what is adsorbed. Energies are electronic, with no zero-point energy unless they say so. PET-MAD ran with D3 dispersion. The slab is Ni56Si64, with its lowest 68 atoms held, in a cell of 1.54 nm² by 27.5 Å, with a dipole correction. Its k-mesh is 2×2 shifted for structures and 3×3 shifted for energies, which are extrapolated from a Gaussian smearing of 0.2 eV. Each energy had a search for lower electronic states. rev-vdW-DF2's also tested for a magnet, and the other methods have spin only where it found one. In a bond or a structure the slab's atoms are marked (s) and the layer's (l), and z is from the slab's highest atom under the layer alone. Atoms count as bonded within 1.22 times the sum of their covalent radii plus 0.1 Å, and hollows of different stacking aren't told apart. Wavenumbers are with the slab held still, so by the reduced mass the stretch of a bond to one of its atoms is too low, by up to about half where that atom is much the lighter. The layer is held still too, so the stretch of a heavy atom's bond to one of its light atoms can be several times too low. The layer's copies are spectators, and whatever the equation names is added to them. Every structure has that same count, which stay whole on the slab but are arranged anew, and its energy is taken against the layer alone, as its own search arranged it, which needn't be the lowest way. What is added can squeeze the spectators into the rest of a small cell, which can cost more than on a wide face at this coverage. Only a metal atom that is added, bare or in a complex, may bond to spectators, and not if one of its ligands is their like. Any other bond to one counts as another species, and so as another step. Whether such a layer would form, or last at a process's temperature, isn't tested here. Each reactant and product is at its lowest found, in a cell of its own with the whole layer. But SiHCl3* was sought by landing the free molecule, so a lower form may lie behind a barrier. A path may pass through such a form, and the values still count from the given one.", "the_layer_alone_in_rev-vdW-DF2": {"copies_by_their_bonds": {"N to 1 Ni; N to 1 Si": 2}}, "search": "The learned potential PET-MAD began 18 scans and 40 guesses with the bonds half made, tried tops in 64 further arrangements of the spectators, and refined the lowest. DFT tried 3 of its lowest paths, and a lower one may exist. Moves between sites, of the spectators too, are taken to be faster than the step.", "known_errors": ["Against 15 barriers of small molecules on Ru, Rh, Ir and NiAl, derived from measurements (three are those of functionals that match molecular beams, one of them RPBE), the mean absolute error was 0.41 eV (46% of the mean size) in rev-vdW-DF2, 0.50 (55%) in r²SCAN+rVV10, 0.35 (39%) in optB88-vdW and 0.16 (18%) in RPBE. On average rev-vdW-DF2 put the 7 from the gas 0.56 eV (77%) too low, the 5 splittings on the surface 0.29 eV (31%) too low and the 3 recombinations 0.28 eV (22%) too high. In rev-vdW-DF2, 29 differences between them of over 0.2 eV (0.87 on average) were 58% off, and 86% had the right sign. So rev-vdW-DF2 missed our pass mark (0.2 eV and 25%, with differences under 50% off and 85% right in sign). RPBE met it. Trends between faces are barely tested. No measured case had a halogen, a precursor or a large ligand, or was on Mo or a silicide.", "That check is of clean faces. Among spectators only two values were checked, water's binding among O on Ru and CO's barrier to burning among O on Rh (with 0.44 of a layer, against the measured 0.5), and the mean absolute error was 0.18 eV (20% of the mean size) in rev-vdW-DF2, 0.33 (37%) in r²SCAN+rVV10, 0.18 (21%) in optB88-vdW and 0.27 (30%) in RPBE. These are too few for a pass.", "A lower arrangement may exist. A fragment that is no step's reactant has seldom had such a start.", "Of 161 random states and tops on covered faces, a search twice as long from another seed found one lower by over 0.1 eV for 29 (18%), by 1.12 eV at most, and only a higher one for 25. It found one for 1 of the 2 that had none.", "In 14 random cases with no spin in the narrower cells, VASP's r²SCAN+rVV10 gave the saddles' heights over their two ends within 0.008 eV of this program's on average (1.0% of their mean size), and 0.04 eV at worst."], "outcome": "The top is a saddle that was converged on DFT's forces, with a negative curvature along its mode. DFT relaxations from its two sides gave the structures before and after it. Those could stop at 0.05 eV/Å, so either may be a shelf and no true minimum.", "top_above_the_reactants_eV": {"covered": {"rev-vdW-DF2": 0.53, "r²SCAN+rVV10": 0.48, "optB88-vdW": 0.59, "RPBE": 0.95, "range": "0.47 eV, 74% of their mean size (0.11 eV without RPBE)"}, "clean": {"rev-vdW-DF2": 0.3, "r²SCAN+rVV10": 0.28, "optB88-vdW": 0.36, "RPBE": 0.51}}, "top_above_the_free_molecule_eV": {"covered": {"rev-vdW-DF2": 0.05, "r²SCAN+rVV10": -0.03, "optB88-vdW": -0.06, "RPBE": 1.42, "range": "1.48 eV, 379% of their mean size (0.11 eV without RPBE)", "signs": "differ"}, "clean": {"rev-vdW-DF2": -0.11, "r²SCAN+rVV10": -0.15, "optB88-vdW": -0.13, "RPBE": 0.72}}, "rise_of_the_top_from_the_clean_face_eV": {"rev-vdW-DF2": 0.16, "r²SCAN+rVV10": 0.12, "optB88-vdW": 0.08, "RPBE": 0.7, "range": "0.62 eV, 234% of their mean size (0.08 eV without RPBE)", "signs": "agree"}, "rates": {"about": "By transition-state theory, at kT/h over the highest in free energy of the top and the two sides, with no tunnelling, diffusion or count of equivalent paths. Where two fragments meet, a constant is per site, and is to be multiplied by both coverages. The adsorbate's atoms vibrate harmonically on a rigid slab, with imaginary modes and those under 50 cm⁻¹ raised to that, which understates the entropy of what is loosely bound. They leave out the layer's own vibrations and the entropy of its arrangements. The products apart have no energy here, so no rise to them is counted.", "°C": [200, 300, 400], "forward": {"rev-vdW-DF2_zero_point_change_to_the_top_eV": -0.05, "rev-vdW-DF2_prefactor_over_the_top_at_300_°C_per_s": "6.0e+11", "log10_rate_constant_per_s": {"rev-vdW-DF2": [6.6, 7.5, 8.2], "r²SCAN+rVV10": [7.2, 8.0, 8.6], "optB88-vdW": [5.9, 7.0, 7.7], "RPBE": [2.1, 3.8, 5.0], "range": [5.1, 4.2, 3.6], "range_without_RPBE": [1.3, 1.0, 0.9]}}, "from_the_gas": {"about": "Of an ideal gas that is trapped at every collision, and then either leaves or takes this step, on 15 sites a nm². It assumes a free way to where the path begins, which may be a ready hole in the layer, so the real chance may be orders of magnitude lower.", "collisions_per_site_and_s_at_10_Pa": [6900.0, 6300.0, 5800.0], "log10_chance_per_collision_if_the_way_in_is_free": {"rev-vdW-DF2": [-4.9, -4.7, -4.5], "r²SCAN+rVV10": [-4.0, -3.9, -3.9], "optB88-vdW": [-3.7, -3.7, -3.7], "RPBE": [-19.5, -16.7, -14.8], "range": [15.8, 13.0, 11.1], "range_without_RPBE": [1.2, 1.0, 0.8]}}}, "in_rev-vdW-DF2": {"apart": {"SiHCl3*": "it lies clear of the slab", "H*": "H to 1 Si"}, "along_the_path": {"before": {"eV_against_the_top_on_the_structures_mesh": -0.38, "parting_Si2–H3_Å": 1.48, "bonded": "it lies clear of the slab"}, "top": {"eV_against_the_top_on_the_structures_mesh": 0.0, "parting_Si2–H3_Å": 1.56, "bonded": "Si to 1 Ni; H to 1 Ni"}, "after": {"eV_against_the_top_on_the_structures_mesh": -0.89, "parting_Si2–H3_Å": 2.78, "bonded": "Si to 1 Ni and 1 Si; H to 1 Ni and 1 Si"}}, "at_the_top": {"bonds_to_the_slab_Å": {"Si2–Ni(s)": [2.78], "H3–Ni(s)": [1.69]}, "own_bonds_Å": {"Cl1–Si2": 2.08, "Si2–H3": 1.56, "Si2–Cl4": 2.07, "Si2–Cl5": 2.11}, "bader_charge_e": -0.23, "bader_charges_e": {"Cl1": -0.75, "Si2": 2.55, "H3": -0.55, "Cl4": -0.75, "Cl5": -0.74}, "work_function_eV": {"the_layer_alone": 3.34, "with_it": 3.42}, "wavenumbers_cm-1": "102i 34 42 74 91 108 150 180 201 377 456 498 530 1111 1514", "to_the_nearest_spectators_Å": ["Cl5–H(l) 2.71", "Cl1–H(l) 2.80"], "structure_Å": "Cl1 0.00 0.00 2.71; Si2 0.34 -2.05 2.60; H3 1.17 -2.88 1.57; Cl4 -1.44 -2.99 3.09; Cl5 1.61 -2.31 4.27; Ni(s) 0.90 -2.58 -0.07; H(l) 1.66 -4.65 2.89; H(l) 2.68 0.30 3.49"}}, "notes": ["Some of the clean face's values are from a cell of another width.", "In RPBE the reactant lies above the free molecule at this structure, so barriers and rates from that state mean little there."], "run_times": ["a search for a fragment's layers with the learned potential PET-MAD (228 atoms): 4,192 s on 16 vCPUs (AMD EPYC).", "anneals by molecular dynamics, and relaxations with a learned potential, and not DFT (174 atoms): 88 s on one shared H100.", "relaxations with a learned potential, and not DFT (174 atoms): 2 s on one shared H100.", "rev-vdW-DF2 relaxation of a slab in our DFT code, 5 runs (174 atoms): 318 to 1,045 s each on 16 vCPUs (AMD EPYC, Intel Xeon).", "rev-vdW-DF2 single point on a slab in our DFT code, with a search for lower electronic states, 3 runs (174 to 179 atoms): 90 to 1,047 s each on 16 vCPUs (AMD EPYC).", "a search for a fragment's poses with the learned potential PET-MAD (125 atoms): 744 s on 16 vCPUs (Intel Xeon).", "a search for a step's saddles with the learned potential PET-MAD, 2 runs (125 to 179 atoms): 2,127 to 3,979 s each on 16 vCPUs (Intel Xeon).", "a search for a fragment's poses among spectators with the learned potential PET-MAD (179 atoms): 1,141 s on 16 vCPUs (Intel Xeon).", "rev-vdW-DF2 search for a saddle and its ends in our DFT code, with the learned potential PET-MAD choosing the steps (179 atoms): 2,345 s on 16 vCPUs (Intel Xeon).", "r²SCAN+rVV10 single point on a slab in our DFT code, with a search for lower electronic states, 2 runs (174 to 179 atoms): 268 to 541 s each on 16 vCPUs (AMD EPYC).", "optB88-vdW single point on a slab in our DFT code, with a search for lower electronic states, 2 runs (174 to 179 atoms): 90 to 154 s each on 16 vCPUs (AMD EPYC).", "RPBE single point on a slab in our DFT code, with a search for lower electronic states, 2 runs (174 to 179 atoms): 102 to 115 s each on 16 vCPUs (AMD EPYC).", "rev-vdW-DF2 force constants of an adsorbate by finite differences in our DFT code (179 atoms): 1,393 s on 16 vCPUs (Intel Xeon)."]}